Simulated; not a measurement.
{"formula": "SnSiS3", "space_group": "P2_1/c", "property": "effective masses", "method": {"name": "r²SCAN+rVV10 without spin–orbit coupling or phonons, as the bare bands' conductivity masses, averaged over each edge's carriers at 300 K", "program": "The DFT code and BoltzTraP2 26.3.1", "known_error": "In our tests against HSE06 with spin–orbit coupling, r²SCAN's mean masses were 8% off for the electrons of 12 semiconductors and 13% off for the holes of nine, which were mostly too light."}, "notes": ["The layers lie in the bc plane.", "A carrier's mass is the harmonic mean over directions.", "The distance to the next band is the least at one k-point, among the states within 0.1 eV of the edge.", "Spin–orbit coupling on its heavy atoms can change the masses markedly.", "Coordinates of k are in the reciprocal axes of the conventional cell.", "The remaining notes are on the crystal's structure and ground state.", "The gap in r²SCAN+rVV10 is typically 20 to 30% too narrow, by our tests."], "structure": {"cell": {"a": 7.249, "b": 10.421, "c": 6.641, "beta": 105.9}, "sites": [["Sn", "4e", 0.134, 0.0671, 0.2861], ["Si", "4e", 0.3073, 0.7156, 0.4839], ["S", "4e", 0.0551, 0.6739, 0.9043], ["S", "4e", 0.2233, 0.5215, 0.4229], ["S", "4e", 0.4967, 0.7295, 0.7979]], "relaxed_in": "r²SCAN+rVV10", "starting_structure": "a calculated one from the Alexandria database"}, "values": {"electron_mass_mₑ": 0.86, "electron_masses_by_direction_mₑ": {"along b": 0.51, "at 13° from [101]": 0.88, "at 8° from [10−1]": 2.5}, "electron_mass_within_layers_mₑ": 0.73, "electron_density_of_states_mass_mₑ": 1.1, "effective_density_of_conduction_states_at_300_K_per_cm3": 2.8e+19, "conduction_bottom_at": "zone-boundary point k = (0.5, 0, 0)", "distance_to_the_next_conduction_band_eV": 0.5, "hole_mass_mₑ": 1.1, "hole_masses_by_direction_mₑ": {"along b": 0.55, "at 4° from [10−1]": 1.2, "along [101]": 4.5}, "hole_mass_within_layers_mₑ": 0.82, "hole_density_of_states_mass_mₑ": 1.7, "effective_density_of_valence_states_at_300_K_per_cm3": 5.6e+19, "valence_top_at": "zone-boundary point k = (0.5, 0, 0)", "distance_to_the_next_valence_band_eV": 0.02}, "ground_state": {"method": "r²SCAN+rVV10", "program": "dft", "energy_above_hull_meV_per_atom": 0, "magnetic_order": "none"}, "run_times": {"this_property": ["r²SCAN+rVV10 single point with band energies, 6 runs (20 atoms, 20 k-points): from 13 s (bands at 67 k-points) to 32 s (bands at 253 k-points) on 16 vCPUs (AMD EPYC), summing to 2.3 min.", "BoltzTraP2, band interpolation and Boltzmann transport (20 atoms, 4 bands, 590 irreducible k-points): 19 s on 4 vCPUs (Intel Xeon).", "Together these used 38 vCPU-minutes."]}}